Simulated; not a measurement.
{"formula": "Ba3CaPd8", "space_group": "R3m", "property": "relaxed structure and formation energy", "method": {"name": "r²SCAN", "program": "dft", "known_error": "On alloys and other crystals with few anions or none in our tests, it missed measured formation enthalpies by 0.05 eV per atom and volumes by 1.5% on average. Its competing phases and elements may have used any of our builds. Put on one zero, their energies agreed within 0.13 meV per atom in nine of ten, but about one magnetic run in fifty ended in another state."}, "notes": ["A learned potential took the relaxation's first steps, and DFT finished it. No distortion of lower symmetry was looked for, except any that an order of spins or orbitals brings, so the crystal may be unstable against one.", "The hull is built from a list of measured and predicted phases of these elements, in the same method. Most of those were relaxed by a learned potential and then loosely by DFT, which in a few left the potential's cell as it was.", "In our tests the cohesive energies of 22 transition metals missed by 0.4 eV per atom on average, and a compound carries its elements' errors in proportion.", "The states at the Fermi level are averaged over about 0.1 eV.", "A label such as Ba1 counts that element's sites, in the structure's order.", "The formation energy is relative to bcc Ba, fcc Ca and fcc Pd (ferromagnetic in r²SCAN, unlike the real metal; the moments lower that metal by about 10 meV per Pd atom).", "Our list of phases has no other structure of this formula, so none was compared."], "values": {"formation_energy_eV_per_atom": -0.642, "energy_above_hull_meV_per_atom": 23, "cohesive_energy_eV_per_atom": 4.06, "band_gap_eV": 0.0, "states_at_fermi_level_per_eV_per_atom": 0.31, "unenhanced_sommerfeld_coefficient_mJ_per_K2_per_mol_of_atoms": 0.73, "density_g_per_cm3": 8.65, "volume_Å3_per_atom": 20.84, "magnetic_order": "none", "dimensions_of_bonding": 3, "is_polar": true, "nearest_neighbours_Å": {"Pd–Pd": 2.75, "Ca–Pd": 3.21, "Ba–Pd": 3.22}, "neighbours": {"Ba1": "12 Pd (3 at 3.22, 6 at 3.27 and 3 at 3.29 Å), 3 Ca at 3.42 Å and 1 Ba at 3.45 Å", "Ba2": "12 Pd (3 at 3.29, 6 at 3.32 and 3 at 3.35 Å) and 4 Ba at 3.45 Å", "Ba3": "12 Pd (3 at 3.29, 6 at 3.31 and 3 at 3.37 Å), 1 Ca at 3.44 Å and 3 Ba at 3.45 Å", "Ca": "12 Pd (3 at 3.21, 6 at 3.27 and 3 at 3.28 Å) and 4 Ba (3 at 3.42 and 1 at 3.44 Å)", "Pd1": "6 Pd (3 at 2.75 and 3 at 2.78 Å), 3 Ca at 3.28 Å and 3 Ba at 3.29 Å [icosahedron]", "Pd2": "6 Pd at 2.85 Å and 6 Ba at 3.29 Å [icosahedron]", "Pd3": "6 Pd at 2.75 to 2.85 Å, 4 Ba (1 at 3.22, 2 at 3.31 and 1 at 3.35 Å) and 2 Ca at 3.27 Å [icosahedron]", "Pd4": "6 Pd at 2.78 to 2.85 Å, 1 Ca at 3.21 Å and 5 Ba (2 at 3.27, 2 at 3.32 and 1 at 3.37 Å) [icosahedron]"}, "lowest_mixture_of_other_formulas": [{"formula": "BaPd2", "space_group": "Fd-3m", "share_of_atoms": 0.75, "formation_energy_eV_per_atom": -0.648, "structure_is_from": "the Materials Project"}, {"formula": "CaPd2", "space_group": "Fd-3m", "share_of_atoms": 0.25, "formation_energy_eV_per_atom": -0.716, "structure_is_from": "the Materials Project"}], "energy_above_that_mixture_meV_per_atom": 23}, "structure": {"cell": {"a": 5.612, "c": 27.514}, "sites": [["Ba", "3a", 0, 0, 0], ["Ba", "3a", 0, 0, 0.1253], ["Ba", "3a", 0, 0, 0.5018], ["Ca", "3a", 0, 0, 0.6267], ["Pd", "3a", 0, 0, 0.3128], ["Pd", "3a", 0, 0, 0.8134], ["Pd", "9b", 0.1662, 0.8338, 0.8987], ["Pd", "9b", 0.1679, 0.8321, 0.3945]], "relaxed_in": "r²SCAN", "before_relaxation": {"source": "a calculated one from the Alexandria database", "space_group": "R3m", "cell": {"a": 5.682, "c": 27.779}, "sites": [["Ba", "3a", 0, 0, 0], ["Ba", "3a", 0, 0, 0.1256], ["Ba", "3a", 0, 0, 0.5024], ["Ca", "3a", 0, 0, 0.6273], ["Pd", "3a", 0, 0, 0.313], ["Pd", "3a", 0, 0, 0.8137], ["Pd", "9b", 0.1662, 0.8338, 0.8989], ["Pd", "9b", 0.168, 0.832, 0.3947]]}}, "notes_on_the_results": {"notes": ["No lower state came from starting with parallel spins."]}, "run_times": {"relaxation_and_ground_state": ["The learned potential PET-MAD, first guess at the structure, which DFT may not use (12 atoms): 16 s on 4 vCPUs (AMD EPYC).", "r²SCAN single point, 5 runs (12 atoms): from 14 s (32 k-points, spin-polarised) to 36 s (392 k-points) on 4 vCPUs (AMD EPYC), summing to 2.2 min.", "r²SCAN relaxation (12 atoms, 196 k-points, 6 steps): 14 s on 16 vCPUs (AMD EPYC).", "r²SCAN single point with band energies (12 atoms, 196 k-points, bands at 98 k-points): 17 s on 16 vCPUs (AMD EPYC).", "Together these used 18 vCPU-minutes."]}}